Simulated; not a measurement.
{"formula": "La6PtAg5", "space_group": "Cmmm", "property": "surface energy and work function", "of": {"face": "(0 0 1)", "terminations": ["3 Ag, with 3 La at 1.97 Å beneath it as cut", "3 La, with PtAg2 at 1.83 Å beneath it as cut"]}, "method": {"name": "r²SCAN on a slab", "program": "dft", "known_error": "In our r²SCAN tests, work functions were 0.2 eV too low on average and up to 0.7 (37 faces of 16 crystals), and five elements' mean surface energies within 21% of measurement; compounds' are untested."}, "notes": ["The surface stress is rough: in our test on one face of a metal, it went from 0.8 to 1.9 N/m with the mesh and the thickness.", "The cut breaks 28.0 La–Ag (3.19 to 3.41 Å) and 7.0 La–La (3.88 to 4.03 Å) bonds per nm², for the two new faces together.", "The slab's two sides differ, so its energy and stress are their means, and any pair of numbers is in the order of the terminations.", "The slab is bare and stoichiometric. A learned potential (PET-OMat) chose its cut and starting positions, from which r²SCAN relaxed it, with its middle held. A reconstruction may have been missed, and no other thickness was tried.", "The values leave out spin–orbit coupling."], "structure": {"cell": {"a": 5.321, "b": 16.096, "c": 7.598}, "sites": [["La", "4k", 0, 0, 0.2346], ["La", "8n", 0, 0.3423, 0.2446], ["Pt", "2b", 0.5, 0, 0], ["Ag", "2c", 0.5, 0, 0.5], ["Ag", "4i", 0, 0.1815, 0], ["Ag", "4j", 0, 0.171, 0.5]], "relaxed_in": "r²SCAN", "starting_structure": "a calculated one from the Alexandria database", "slab": {"atoms": 24, "thickness_A": 15.2, "surface_cell": {"a": 5.32, "b": 8.48, "gamma": 108.3}}}, "values": {"mean_surface_energy_J_per_m2": 0.96, "work_function_eV": [3.9, 3.0], "mean_tensile_surface_stress_averaged_over_directions_N_per_m": 0.5, "outer_atoms_move_out_from_slab_middle_A": [{"Ag": {"least": -0.23, "greatest": 0.07}}, {"La": {"least": -0.31, "greatest": -0.06}}]}, "ground_state": {"method": "r²SCAN", "program": "dft", "energy_above_hull_meV_per_atom": 24, "magnetic_order": "none"}, "notes_on_the_results": {"notes": ["Another cut of this face gives 0.94 J/m²."]}, "run_times": {"this_property": ["The learned potential PET-OMat, first guess at the structure, which DFT may not use (12 atoms): 9 s on 4 vCPUs (AMD EPYC).", "The learned potential PET-OMat, screening and relaxations of candidate slabs, 3 runs (at most 112 atoms): from 34 s (1 face) to 3.9 min (14 faces) on 16 vCPUs (Intel Xeon), summing to 5.4 min.", "r²SCAN relaxation in a fixed cell (24 atoms, 35 k-points, cell with vacuum, 4 steps): 1.8 min on 4 vCPUs (Intel Xeon 6975P-C).", "r²SCAN relaxation in a fixed cell (48 atoms, 15 k-points, cell with vacuum, 3 steps): 61 s on 16 vCPUs (Intel Xeon).", "r²SCAN single point, 2 runs: 2.0 min (12 atoms, 792 k-points) and 3.4 min (24 atoms, 88 k-points, cell with vacuum) on 4 vCPUs.", "r²SCAN single point (48 atoms, 32 k-points, cell with vacuum): 81 s on 16 vCPUs (AMD EPYC).", "r²SCAN single point (12 atoms, 800 k-points): 7 s on one H100 GPU.", "r²SCAN relaxation in a fixed cell, 2 runs (cell with vacuum, 5 steps): 41 s (24 atoms, 49 k-points) and 79 s (48 atoms, 21 k-points) on 16 vCPUs (AMD EPYC).", "r²SCAN single point, 4 runs: from 56 s (24 atoms, 121 k-points, cell with vacuum) to 86 s (48 atoms, 44 k-points, cell with vacuum) on 16 vCPUs, summing to 4.6 min.", "Together these used 4.3 vCPU-hours and 7 s of an H100.", "These runs were for 4 cuts of its faces together."]}}